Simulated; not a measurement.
{"formula": "Sc3IrGa3", "space_group": "C2/m", "property": "plasma frequency and Fermi velocity", "method": {"name": "r²SCAN", "program": "The DFT code and BoltzTraP2 26.3.1", "known_error": "In our tests on 28 metals, its plasma frequencies missed the measured ones by 13% in the median and were mostly too high, most of all in the magnets Fe and FeSn, at 1.7 and 2.6 times the measured."}, "notes": ["BoltzTraP2 interpolated the bands from 614 irreducible k-points. The sums over the Fermi surface are at 300 K, without spin–orbit coupling. The plasma frequency is Drude's, unscreened. All electrons are taken to have one mean free path λ, which isn't calculated. Correlations that make electrons heavier are left out."], "structure": {"cell": {"a": 10.139, "b": 4.003, "c": 13.669, "beta": 108.01}, "sites": [["Sc", "4i", 0.0243, 0, 0.3784], ["Sc", "4i", 0.1073, 0, 0.9243], ["Sc", "4i", 0.2328, 0, 0.2356], ["Ir", "4i", 0.2619, 0, 0.6207], ["Ga", "4i", 0.3623, 0, 0.4659], ["Ga", "4i", 0.389, 0, 0.9257], ["Ga", "4i", 0.4833, 0, 0.7744]], "relaxed_in": "r²SCAN", "starting_structure": "a calculated one from the Alexandria database"}, "values": {"plasma_frequency_eV": 3.06, "rms_fermi_velocity_1e5_m_per_s": 3.68, "resistivity_times_mean_free_path_1e-16_ohm_m2": 20.5, "lowest_plasma_frequency_eV": 1.47, "highest_plasma_frequency_eV": 4.62, "resistivity_times_mean_free_path_along_best_axis_1e-16_ohm_m2": 9.61, "resistivity_times_mean_free_path_along_worst_axis_1e-16_ohm_m2": 76.5}, "ground_state": {"method": "r²SCAN", "program": "dft", "energy_above_hull_meV_per_atom": 42, "magnetic_order": "none"}, "notes_on_the_results": {"notes": ["The plasma frequency is 4.62 eV along b, 2.17 at 7° from the normal to the bc plane and 1.47 at 7° from c, with a root mean square of 3.06. On their own k-mesh, these sums have 0.50 states per eV and atom at the Fermi level.", "The resistivity times λ is 9.61 × 10⁻¹⁶ Ω m² along b, 34.5 at 8° from a and 76.5 at 8° from the normal to the ab plane, with a harmonic mean of 20.5."]}, "run_times": {"this_property": ["r²SCAN single point with band energies, 5 runs (14 atoms, 200 k-points): from 21 s (bands at 82 k-points) to 59 s (bands at 320 k-points) on 16 vCPUs, summing to 3.6 min.", "BoltzTraP2, band interpolation and Boltzmann transport, 3 runs (14 atoms, 10 bands): from 5 s (82 irreducible k-points) to 6 s (614 irreducible k-points) on 4 vCPUs (AMD EPYC), summing to 17 s.", "Together these used 58 vCPU-minutes."]}}